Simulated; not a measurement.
{"subject": "Diffusion of one Ge adatom on bare Si(100), with buckled dimers (p(2×2))", "series": ["Adatoms on bare Si(100), with buckled dimers (p(2×2)), in which the adatom changes", "Ge adatoms on bare faces of compounds and semiconductors, in which the substrate changes"], "substrate": "The cell has H₁₆Si₅₆ and one adatom, in 10.87 × 10.87 Å at 90°, and is 24.7 Å high. The slab was cut from the bulk crystal, with 7 atomic layers and an H-capped back. The lowest 2 layers and their H are held. Its lattice constants are r²SCAN+rVV10's. The p(2×2) buckling stands in for the real face's closely related c(4×2). The clean slab was relaxed in each semilocal method, also from one random shake, which found nothing lower by over 0.02 eV.", "method": {"r²SCAN+rVV10": "Plane-wave PAW in the DFT code, with a cutoff of 510 eV (the middle of a smooth one), 2 × 2 k-points shifted off Γ, Gaussian smearing of 0.01 eV extrapolated to zero, and a dipole correction. Spin is collinear, with a free moment. Each site and saddle is converged to 0.03 eV/Å on DFT's own forces, and each saddle's DFT curvature along its path is negative or nearly zero, unless a doubt says otherwise. Forces had an SCF tolerance of 1e-6 eV an atom, which is looser than the default. Each energy had the default, and the program's search for lower electronic states.", "rev-vdW-DF2": "Converged in the same way in the same cell, with a cutoff of 510 eV. Its points began at r²SCAN+rVV10's, and it had no search of its own for other sites or paths.", "PBEsol": "Converged in the same way in the same cell, with a cutoff of 510 eV. Its points began at r²SCAN+rVV10's, and it had no search of its own for other sites or paths.", "HSE06+D3(BJ)": "Single points on r²SCAN+rVV10's structures, at 510 eV, with the search for lower electronic states. D3 has its published weights, under which its coefficients can jump along a path, so the barriers are HSE06's without it. Only each route's highest saddle was repeated.", "search": "The learned potential PET-MAD-S v1.6.0, corrected to this case's 295 r²SCAN+rVV10 points, proposed the structures. From 17 unlike places it found 32 sites and traced 253 paths between sites. Exchange with the surface's atoms isn't covered. Every energy here is DFT's, but which sites a saddle joins, and the stability of each point in other directions, rest on that corrected potential. Routes that stop at a minimum beneath the surface weren't sought.", "left_out": "The energies have no zero-point or thermal part, and no spin–orbit coupling. The cell is neutral, and the surface has no defects but those named."}, "known_errors": ["Against 87 measured barriers on flat faces, mostly of metals, r²SCAN+rVV10's median error is 26% (0.08 eV), more often too high than too low, which misses our mark of 20%. Between cases that share an adatom or a substrate and differ by over 0.1 eV, it has the right order in 169 of 186 pairs, with a mean error of 47% of the mean difference. The measurements have errors too, and those of different laboratories sometimes differ severalfold. Only 9 of them aren't on metals (Ge(001), Si(001), TiO2(110), graphene), and there the median error is 31% (0.09 eV), or 26% in PBEsol.", "Against 26 measured adsorption energies of metal atoms, nearly all on metals, r²SCAN+rVV10's median error is 26% (0.53 eV; always guessing the measured median gives 15%), and it binds too strongly in 21. That misses our mark of 10%.", "A harder search from other starts, begun on another potential, was made for 19 random cases of this sort (4 slower ones, on the less symmetric faces above all, had not ended, and may do worse). It changed 1 of 18 barriers by over 0.03 eV (+0.12 eV), and 3 more had a value in only one of the searches. Rearranged structures are only met by chance, and it met one over 0.1 eV below the usual search's lowest in 4 of those cases. In one its lowest site was 0.1 eV (3%) lower.", "Thicker or wider slabs of this sort weren't tried with an adatom."], "meanings": "An adsorption energy is from the clean slab and the free atom, and is negative where the atom binds. A barrier for hopping is the highest saddle on the lowest route that was found from the adatom's lowest site to a copy of it, less that site's energy. A structure counts as rearranged, and not as a site, if an atom of the slab has left its place, or if the adatom lies over 2 Å below where it would touch the slab from above (by covalent radii).", "doubts": ["Some of these results are doubtful; see the notes after them."], "energies_eV": {"barrier for hopping, in the easiest direction": {"r²SCAN+rVV10": 0.669, "rev-vdW-DF2": 0.489, "PBEsol": 0.423, "HSE06": 0.603}, "barrier for hopping, in any other direction": {"r²SCAN+rVV10": 0.94, "rev-vdW-DF2": 0.845, "PBEsol": 0.916, "HSE06": 0.966}, "adsorption energy": {"r²SCAN+rVV10": -3.858, "rev-vdW-DF2": -3.624, "PBEsol": -3.937, "HSE06+D3(BJ)": -3.73}}, "agreement_between_methods": ["The barrier for hopping spans 0.246 eV among these 4 methods, or 45% of their mean size.", "The adsorption energy spans 0.313 eV among these 4 methods, or 8% of their mean size.", "They agree on the sign of each energy that more than one of them gives."], "rates_per_second": {"about": "At 25, 100, 250 and 400 °C, for crossing one copy of that saddle from the site that its barrier counts from, by transition-state theory with no tunnelling or recrossing. Every method takes r²SCAN+rVV10's prefactors, which treat the adatom alone, on a held slab, as a quantum harmonic oscillator. The prefactors haven't been checked against measurements, and an error of 0.1 eV in a barrier changes a rate 49-fold at 25 °C and 5.6-fold at 400 °C.", "hopping, in the easiest direction": {"prefactor": "3.9e12, 3.9e12, 3.8e12, 3.8e12 (from vibrations of 3.1, 4.4 and 5.6 THz at the site, and 3.9 and 5.1 THz across the saddle)", "r²SCAN+rVV10": "1.9e1, 3.6e3, 1.4e6, 3.8e7", "rev-vdW-DF2": "2.1e4, 9.6e5, 7.5e7, 8.4e8", "PBEsol": "2.8e5, 7.5e6, 3.2e8, 2.6e9", "HSE06": "2.5e2, 2.8e4, 6.0e6, 1.2e8", "fastest_over_slowest": "1.4e4, 2.1e3, 2.3e2, 69"}, "hopping, in any other direction": {"prefactor": "1.0e13, 1.0e13, 9.8e12, 9.8e12 (from vibrations of 3.1, 4.4 and 5.6 THz at the site, and 2.3 and 3.4 THz across the saddle)", "r²SCAN+rVV10": "1.3e-3, 2.0e0, 8.7e3, 9.0e5", "rev-vdW-DF2": "5.3e-2, 3.9e1, 7.1e4, 4.6e6", "PBEsol": "3.3e-3, 4.2e0, 1.5e4, 1.4e6", "HSE06": "4.8e-4, 9.0e-1, 4.9e3, 5.7e5", "fastest_over_slowest": "1.1e2, 43, 15, 8.1"}}, "routes_in_r²SCAN+rVV10": {"barrier for hopping, in the easiest direction": "The route runs along the dimer rows. On the corrected potential the route has 14 moves, of 0.1, 2.2, 1.3, 0.2, 2.1, 0.2, 1.2, 0.3, 0.4, 0.0, 2.1, 0.4, 2.2 and 0.1 Å, and advances by (5.4, 5.4) Å. A move of under 0.3 Å is the surface's own rearrangement, such as a dimer's flip.", "barrier for hopping, in any other direction": "The route runs across the dimer rows. On the corrected potential the route has 11 moves, of 0.1, 2.3, 0.2, 0.1, 0.2, 0.4, 0.3, 2.1, 0.1, 2.6 and 0.0 Å, and advances by (-5.5, 5.4) Å. A move of under 0.3 Å is the surface's own rearrangement, such as a dimer's flip."}, "sites_and_saddles_in_r²SCAN+rVV10": {"lowest site": {"nearest_neighbours_A": "2 Si at 2.45, 1 Si at 2.52", "height_over_the_clean_slab's_outermost_atom_A": 0.74, "most_displaced_atom_of_the_slab": "Si, by 0.81 Å", "adatom's_Bader_charge_e": 0.1, "adatom's_Hirshfeld_moment_muB": -0.01, "highest_filled_and_lowest_empty_level_at_the_sampled_k_points_from_the_vacuum_eV": {"r²SCAN+rVV10": [-5.05, -4.49], "HSE06+D3(BJ)": [-5.17, -4.3]}, "atoms_around_the_adatom_A": "Ge 0.00 0.00 0.00; Si 0.26 2.23 -0.97; Si -2.22 -0.33 -1.00; Si -0.45 0.45 -2.44; Si 0.99 -0.99 -3.58; Si 2.30 -2.43 -2.21"}, "saddle of the hop in the easiest direction": {"energy_over_the_lowest_site_eV": 0.669, "nearest_neighbours_A": "1 Si at 2.42, 1 Si at 2.55, 1 Si at 2.75", "height_over_the_clean_slab's_outermost_atom_A": 0.97, "most_displaced_atom_of_the_slab": "Si, by 0.80 Å", "adatom's_Hirshfeld_moment_muB": 0.0, "highest_filled_and_lowest_empty_level_at_the_sampled_k_points_from_the_vacuum_eV": {"r²SCAN+rVV10": [-5.1, -4.55], "HSE06+D3(BJ)": [-5.22, -4.36]}, "adatom's_rough_share_of_the_motion_along_the_path": 0.79, "atoms_around_the_adatom_A": "Ge 0.00 0.00 0.00; Si -1.08 -1.29 -1.73; Si 1.74 1.21 -1.41; Si -0.21 0.65 -2.66; Si 0.67 -2.74 -1.16; Si 3.46 -0.38 -0.97; Si 2.43 -1.89 -2.48"}, "saddle of the hop in another direction": {"energy_over_the_lowest_site_eV": 0.94, "nearest_neighbours_A": "1 Si at 2.63, 1 Si at 2.64, 2 Si at 3.00", "height_over_the_clean_slab's_outermost_atom_A": 0.52, "most_displaced_atom_of_the_slab": "Si, by 0.84 Å", "adatom's_Bader_charge_e": 0.3, "adatom's_Hirshfeld_moment_muB": 0.0, "cell's_moment_muB": 2.0, "highest_filled_and_lowest_empty_level_at_the_sampled_k_points_from_the_vacuum_eV": {"r²SCAN+rVV10": [-4.98, -4.36], "HSE06+D3(BJ)": [-5.1, -4.19]}, "adatom's_rough_share_of_the_motion_along_the_path": 0.72, "atoms_around_the_adatom_A": "Ge 0.00 0.00 0.00; Si 2.39 -0.87 -0.70; Si -0.87 2.39 -0.70; Si 0.80 -2.03 -2.07; Si -2.03 0.80 -2.07; Si -0.61 -0.61 -3.33; Si -0.14 -3.67 -0.62; Si -3.67 -0.14 -0.62; Si 0.70 3.52 -2.03; Si 3.52 0.70 -2.03"}, "other site 1": {"energy_over_the_lowest_site_eV": 0.094, "nearest_neighbours_A": "1 Si at 2.44, 1 Si at 2.47, 1 Si at 2.52", "height_over_the_clean_slab's_outermost_atom_A": 0.74, "most_displaced_atom_of_the_slab": "Si, by 0.46 Å", "adatom's_Bader_charge_e": 0.09, "adatom's_Hirshfeld_moment_muB": 0.0, "highest_filled_and_lowest_empty_level_at_the_sampled_k_points_from_the_vacuum_eV": {"r²SCAN+rVV10": [-5.13, -4.76]}, "atoms_around_the_adatom_A": "Ge 0.00 0.00 0.00; Si 2.21 0.16 -1.02; Si -0.45 -2.23 -0.98; Si 0.33 -0.49 -2.44; Si -1.12 0.95 -3.57; Si -2.42 2.40 -2.20"}, "other site 2": {"energy_over_the_lowest_site_eV": 0.1, "nearest_neighbours_A": "1 Si at 2.44, 1 Si at 2.47, 1 Si at 2.52", "height_over_the_clean_slab's_outermost_atom_A": 0.74, "most_displaced_atom_of_the_slab": "Si, by 0.88 Å", "adatom's_Bader_charge_e": 0.09, "adatom's_Hirshfeld_moment_muB": 0.0, "highest_filled_and_lowest_empty_level_at_the_sampled_k_points_from_the_vacuum_eV": {"r²SCAN+rVV10": [-5.12, -4.76]}, "atoms_around_the_adatom_A": "Ge 0.00 0.00 0.00; Si 0.16 2.21 -1.03; Si -2.22 -0.45 -0.98; Si -0.48 0.34 -2.45; Si 0.96 -1.11 -3.58; Si 2.40 -2.42 -2.22"}}, "clean_surface": {"band_edges_on_a_Γ_centred_2x2_mesh_from_the_vacuum_eV": {"r²SCAN+rVV10": [-5.36, -4.98], "HSE06+D3(BJ)": [-5.52, -4.79]}, "the_same_at_the_k_points_of_the_adatom's_runs,_which_can_miss_the_edges": {"r²SCAN+rVV10": [-5.35, -4.9], "HSE06+D3(BJ)": [-5.51, -4.7]}}, "free_atom": {"moment_muB": {"r²SCAN+rVV10": 2.0, "rev-vdW-DF2": 2.0, "PBEsol": 2.0, "HSE06+D3(BJ)": 2.0}}, "notes_on_the_results": {"doubts": ["The search in r²SCAN+rVV10 ended with a site or path that DFT hadn't converged and that might change a barrier.", "The search in r²SCAN+rVV10 stopped at its limit of paths or time, with rival routes untraced, so a barrier may be too high, and the direction that is called the easiest is only the easiest that was found.", "r²SCAN+rVV10 converged on a lower saddle than the one given, which the search's last paths don't include, so it may have missed a lower route.", "At the lowest site an atom far from the adatom has moved by 0.8 Å, so its energy probably depends on the cell's size.", "At the saddle of the hop in another direction an atom far from the adatom has moved by 0.8 Å, so its energy probably depends on the cell's size.", "At the other site 2 an atom far from the adatom has moved by 0.8 Å, so its energy probably depends on the cell's size.", "For the lowest site, saddle of the hop in the easiest direction, saddle of the hop in another direction and clean slab, the program warned in HSE06+D3(BJ) that D3's coefficients switch near this geometry, which affects the adsorption energy.", "In r²SCAN+rVV10 and HSE06+D3(BJ) the spin differs between a site and its saddle. The barrier assumes that it changes freely, and a crossing of the two states elsewhere on the path could lie higher."]}, "run_times": ["r²SCAN+rVV10 relaxation of a clean slab (72 atoms): 61 s on 16 vCPUs (AMD EPYC).", "search for sites and paths on the learned potential PET-MAD-S v1.6.0 (73 atoms): 612 s on 8 vCPUs (AMD EPYC).", "r²SCAN+rVV10 single points that steer the search in the DFT code, 79 runs (73 atoms): 55 to 496 s each on 16 vCPUs (AMD EPYC, Intel Xeon).", "search for sites and paths on the learned potential PET-MAD-S v1.6.0, corrected to the DFT points so far, 7 runs (73 atoms): 2,053 to 3,849 s each on 8 vCPUs (AMD EPYC).", "r²SCAN+rVV10 points that settle a minimum, and its search for lower states, in the DFT code, 3 runs (73 atoms): 131 to 158 s each on 16 vCPUs (AMD EPYC).", "r²SCAN+rVV10 points that settle a saddle, and its search for lower states, in the DFT code, 20 runs (73 atoms): 131 to 1,804 s each on 16 vCPUs (AMD EPYC, Intel Xeon).", "search for sites and paths on the learned potential PET-MAD-S v1.6.0, corrected to the DFT points so far, 6 runs (73 atoms): 4,715 to 7,413 s each on 16 vCPUs (AMD EPYC).", "r²SCAN+rVV10 single point of a clean slab, with the search for lower states, in the DFT code (72 atoms): 67 s on 16 vCPUs (AMD EPYC).", "r²SCAN+rVV10 states of a free atom in the DFT code (1 atoms): 141 s on 8 vCPUs (AMD EPYC).", "r²SCAN+rVV10 single point of a clean slab, for its band edges, in the DFT code (72 atoms): 7 s on one H100.", "r²SCAN+rVV10 single points for the adatom's vibrations in the DFT code, 3 runs (73 atoms): 89 to 258 s each on 16 vCPUs (AMD EPYC, Intel Xeon).", "rev-vdW-DF2 relaxation of a clean slab, 2 runs (72 atoms): 26 to 85 s each on 16 vCPUs (AMD EPYC).", "rev-vdW-DF2 single point of a clean slab, with the search for lower states, in the DFT code (72 atoms): 47 s on 16 vCPUs (AMD EPYC).", "rev-vdW-DF2 states of a free atom in the DFT code (1 atoms): 90 s on 8 vCPUs (AMD EPYC).", "rev-vdW-DF2 points that settle a minimum, and its search for lower states, in the DFT code, 3 runs (73 atoms): 86 to 167 s each on 16 vCPUs (AMD EPYC).", "rev-vdW-DF2 points that settle a saddle, and its search for lower states, in the DFT code, 3 runs (73 atoms): 252 to 620 s each on 16 vCPUs (Intel Xeon).", "PBEsol relaxation of a clean slab, 2 runs (72 atoms): 13 to 61 s each on 16 vCPUs (AMD EPYC).", "PBEsol single point of a clean slab, with the search for lower states, in the DFT code (72 atoms): 36 s on 16 vCPUs (AMD EPYC).", "PBEsol states of a free atom in the DFT code (1 atoms): 46 s on 8 vCPUs (AMD EPYC).", "PBEsol points that settle a minimum, and its search for lower states, in the DFT code, 3 runs (73 atoms): 66 to 189 s each on 16 vCPUs (AMD EPYC).", "PBEsol points that settle a saddle, and its search for lower states, in the DFT code, 3 runs (73 atoms): 244 to 338 s each on 16 vCPUs (Intel Xeon).", "HSE06+D3(BJ) single point of a clean slab, with the search for lower states, in the DFT code (72 atoms): 26 s on one H100.", "HSE06+D3(BJ) states of a free atom in the DFT code (1 atoms): 131 s on 8 vCPUs (Intel Xeon).", "HSE06+D3(BJ) single point of a clean slab, for its band edges, in the DFT code (72 atoms): 10 s on one H100.", "HSE06+D3(BJ) single points, with the search for lower states, in the DFT code (73 atoms): 49 s on one H200."]}